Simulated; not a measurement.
{"formula": "Nb2Au", "space_group": "Fmmm", "property": "relaxed structure and formation energy", "method": {"name": "r²SCAN", "program": "our DFT code", "known_error": "On alloys and other crystals with few anions or none in our tests, it missed measured formation enthalpies by 0.05 eV per atom and volumes by 1.5% on average. Its competing phases and elements may have used one too. Put on one zero, their energies agreed within 0.13 meV per atom in nine of ten, but about one magnetic run in fifty ended in another state."}, "notes": ["A learned potential took the relaxation's first steps, and DFT finished it. No distortion of lower symmetry was looked for, except any that an order of spins or orbitals brings, so the crystal may be unstable against one.", "The values with spin–orbit coupling rest on a further run, with no atom moved. All the others leave it out. In our tests on six compounds, our DFT code and VASP differed by 0.01 eV per atom on average in the coupling's effect on the formation energy.", "The hull is built from a list of measured and predicted phases of these elements, in the same method. Most of those were relaxed by a learned potential and then loosely by DFT, which in a few left the potential's cell as it was.", "In our tests the cohesive energies of 22 transition metals missed by 0.4 eV per atom on average, and a compound carries its elements' errors in proportion.", "The states at the Fermi level are averaged over about 0.1 eV.", "The formation energy is relative to bcc Nb and fcc Au."], "structure": {"cell": {"a": 3.607, "b": 4.295, "c": 13.634}, "sites": [["Nb", "8i", 0, 0, 0.3335], ["Au", "4a", 0, 0, 0]], "relaxed_in": "r²SCAN", "before_relaxation": {"source": "a calculated one from the Alexandria database", "space_group": "Fmmm", "cell": {"a": 3.629, "b": 4.332, "c": 13.707}, "sites": [["Nb", "8i", 0, 0, 0.3332], ["Au", "4a", 0, 0, 0]]}}, "values": {"formation_energy_eV_per_atom": -0.159, "energy_above_hull_meV_per_atom": 8, "cohesive_energy_eV_per_atom": 5.59, "band_gap_eV": 0.0, "states_at_fermi_level_per_eV_per_atom": 0.65, "unenhanced_sommerfeld_coefficient_mJ_per_K2_per_mol_of_atoms": 1.54, "density_g_per_cm3": 12.04, "volume_Å3_per_atom": 17.6, "magnetic_order": "none", "formation_energy_with_spin_orbit_eV_per_atom": -0.182, "band_gap_with_spin_orbit_eV": 0.0, "states_at_fermi_level_with_spin_orbit_per_eV_per_atom": 0.64, "dimensions_of_bonding": 3, "is_polar": false, "nearest_neighbours_Å": {"Au–Au": 2.8, "Nb–Nb": 2.8}, "neighbours": {"Nb": "8 Nb (4 at 2.80, 2 at 2.90 and 2 at 3.13 Å) and 4 Au (2 at 2.90 and 2 at 3.12 Å) [cuboctahedron]", "Au": "4 Au at 2.80 Å and 8 Nb (4 at 2.90 and 4 at 3.12 Å) [cuboctahedron]"}, "lowest_mixture_of_other_formulas": [{"formula": "Nb3Au2", "space_group": "I4/mmm", "share_of_atoms": 0.686, "formation_energy_eV_per_atom": -0.193, "structure_is_from": "the Materials Project"}, {"formula": "Nb13Au3", "space_group": "Pmmm", "share_of_atoms": 0.314, "formation_energy_eV_per_atom": -0.11, "structure_is_by_analogy": true}], "energy_above_that_mixture_meV_per_atom": 8}, "notes_on_the_results": {"notes": ["Another structure of this formula, one built by analogy with a form of Ta₂Au, in space group P4_2/mnm, lies 21 meV per atom above the crystal.", "The relaxed crystal is itself among the listed phases, one from Alexandria.", "No lower state came from starting with parallel spins."]}, "run_times": {"relaxation_and_ground_state": ["The learned potential PET-MAD, first guess at the structure, which DFT may not use (3 atoms): 12 s on 4 vCPUs (AMD EPYC).", "Our DFT code, r²SCAN single point, 4 runs (3 atoms): from 4 s (160 k-points, spin-polarised) to 10 s (648 k-points, spin-polarised, light settings) on 4 vCPUs (AMD EPYC), summing to 27 s.", "Our DFT code, r²SCAN relaxation (3 atoms, 768 k-points, 6 steps): 16 s on 4 vCPUs (AMD EPYC).", "Our DFT code, r²SCAN relaxation (3 atoms, 3,888 k-points, 6 steps): 16 s on 16 vCPUs (AMD EPYC).", "Our DFT code, r²SCAN single point with band energies (3 atoms, 792 k-points, bands at 640 k-points): 13 s on 4 vCPUs (AMD EPYC).", "Our DFT code, r²SCAN single point with density of states (3 atoms, 3,087 k-points): 12 s on 4 vCPUs (AMD EPYC).", "Our DFT code, r²SCAN+SOC single point with density of states (3 atoms, 3,087 k-points): 16 s on 16 vCPUs (AMD EPYC).", "Together these used 14 vCPU-minutes."]}}